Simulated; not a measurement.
{"formula": "LiAg3O2", "space_group": "Ibam", "property": "spin–orbit splittings at the band edges", "method": {"name": "r²SCAN with spin–orbit coupling", "program": "dft", "known_error": "In our tests on 11 semiconductors with no atom heavier than tellurium, r²SCAN's split-off energies were typically 5% under the measured ones (in Carrier and Wei, arXiv:cond-mat/0403409), while its gaps are usually too narrow, and its spin splittings have had only one test against measurement (Sakano et al., arXiv:1205.3005)."}, "notes": ["The bands, and so the gap, were made self-consistent with spin–orbit coupling, with no atom moved.", "The crystal has an inversion, which with time reversal keeps every level twofold, so no band's spins are split.", "The remaining notes are on the crystal's structure and ground state.", "r²SCAN puts Cu's and Ag's filled d levels too high, so such a compound's gap is typically 0.8 to 1.5 eV too narrow, and can close."], "values": {"r²SCAN_gap_without_the_coupling_eV": 1.02, "r²SCAN_gap_with_the_coupling_eV": 1.01, "valence_top_at": "Γ", "conduction_bottom_at": "Γ", "valence_spin_splitting_meV": 0, "valence_spin_splitting_coefficient_α_eV_Å": 0, "conduction_spin_splitting_meV": 0, "conduction_spin_splitting_coefficient_α_eV_Å": 0}, "structure": {"cell": {"a": 5.963, "b": 9.948, "c": 5.657}, "sites": [["Li", "4a", 0, 0, 0.25], ["Ag", "4d", 0.5, 0, 0], ["Ag", "8e", 0.25, 0.25, 0.25], ["O", "8j", 0.1808, 0.0959, 0]], "relaxed_in": "r²SCAN", "starting_structure": "a measured one from the Crystallography Open Database"}, "ground_state": {"method": "r²SCAN", "program": "dft", "energy_above_hull_meV_per_atom": 0, "magnetic_order": "none"}, "notes_on_the_results": {"notes": ["Without the coupling, neither edge is a threefold level that lies clear of the other bands, so no split-off energy is given."]}, "run_times": {"this_property": ["r²SCAN+SOC single point with band energies (12 atoms, 72 k-points, with a search for the band edges over many further k-points): 13 s on 16 vCPUs (AMD EPYC)."]}}